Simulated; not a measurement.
{"formula": "Ti2CuGa", "space_group": "P4/mmm", "property": "Bader charges", "method": {"name": "r²SCAN, with Bader's analysis of the density", "program": "our DFT code", "known_error": "In our tests on over 100 crystals, our DFT code's and VASP's mean charges of an element differed by 0.01 e in the median, and by about 0.3 e at most, in perchlorates, where our DFT code's match a calculation with all the electrons."}, "notes": ["A Bader charge is not an oxidation state: in a salt it's usually smaller, and in an alloy it also counts how the atoms share the space.", "Our own script averages the atoms' charges, and gives any maximum of the density on a bond between two like atoms of a non-metal or metalloid to those atoms.", "Electrons between the atoms, as in an electride, count as an atom's unless the density has a maximum there.", "The remaining notes are on the crystal's structure and ground state.", "r²SCAN can give a metal moments that are too large, or that the real one lacks, and can choose the wrong order."], "caution": "The crystal's structure or ground state is in some doubt; see the notes after the results.", "structure": {"cell": {"a": 3.942, "c": 3.844}, "sites": [["Ti", "2e", 0, 0.5, 0.5], ["Cu", "1a", 0, 0, 0], ["Ga", "1c", 0.5, 0.5, 0]], "relaxed_in": "r²SCAN", "starting_structure": "a calculated one from the Alexandria database"}, "values": {"mean_charges_e": {"Ti": 1.07, "Cu": -1.09, "Ga": -1.06}, "mean_basin_volumes_Å3": {"Ti": 11.6, "Cu": 17.4, "Ga": 19.2}}, "ground_state": {"method": "r²SCAN", "program": "our DFT code", "energy_above_hull_meV_per_atom": 28, "magnetic_order": "ferromagnetic", "kind_of_order_is_decided_in_this_method": false}, "notes_on_the_results": {"notes": ["The remaining notes are on the crystal's structure and ground state.", "The magnetic order is undecided, since the lowest states are too close to rank with confidence."]}, "run_times": {"this_property": ["Our DFT code, r²SCAN single point with Bader charges (4 atoms, 3,456 k-points, spin-polarised): 83 s on 4 vCPUs (AMD EPYC)."]}}